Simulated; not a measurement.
{"formula": "CoVO4", "space_group": "C2/m", "property": "lattice thermal conductivity", "of": {"temperature_K": 300}, "method": {"name": "the phonons' Boltzmann equation with three-phonon, four-phonon and isotope scattering, and wave-like tunnelling between branches, on forces from r²SCAN+U", "program": "The DFT code, phono3py 4.13 and FourPhonon 1.3, with our own scripts for the force constants", "known_error": "In our test of r²SCAN near 300 K on 44 crystals that are bonded in three dimensions, it lay typically 13% above single crystals' measured values and 50% above polycrystals', and one in ten was off by a factor of 2."}, "notes": ["The conductivity is a mean over directions, for the perfect lattice as it is at 0 K, whether or not that survives to this temperature.", "The force constants were fitted to the forces in 118 randomly displaced supercells, with Born charges found by perturbation theory with r²SCAN+U.", "The strongest bonds set the cubic forces' share, which says little of a loosely held atom.", "The carriers' medians are weighted by the heat that each mode carries, and that of the free path needn't be the product of the other two. These medians follow whichever modes still carry the heat, so more scattering can raise them.", "Branches are counted from the lowest at each wavevector.", "The phonons' mesh has 910 wavevectors, and a listed mode's share of the heat is that of all its equivalent wavevectors together. The modes nearest Γ also stand for the longer waves that the mesh misses, so their shares, and those of the lowest frequencies, depend on the mesh.", "Tunnelling between branches is in the conductivity, and is left out of the shares of the heat and of the medians.", "The crystal is taken as perfectly ordered, and any mixing of its elements on one kind of site, as in a solid solution, would usually lower the conductivity, and greatly if their masses differ widely.", "An element's sites are numbered in the order in which the structure lists them.", "Wavevectors q are in the reciprocal axes of the conventional cell.", "The remaining notes are on the crystal's structure and ground state.", "In a compound of low-spin Fe, Co or Ni without moments, the gap in r²SCAN+U can be too wide as well as too narrow."], "structure": {"cell": {"a": 11.616, "b": 3.671, "c": 6.273, "beta": 107.87}, "sites": [["Co", "4i", 0.2071, 0, 0.3221], ["V", "4i", 0.1023, 0, 0.7349], ["O", "4i", 0.0506, 0, 0.3465], ["O", "4i", 0.147, 0, 0.0087], ["O", "4i", 0.2604, 0, 0.6405], ["O", "4i", 0.3673, 0, 0.3121]], "relaxed_in": "r²SCAN+U (U = 2.3 eV on Co and 1 eV on V)", "starting_structure": "a calculated one from the Alexandria database"}, "values": {"conductivity_W_per_m_K": 22, "conductivity_by_axis_W_per_m_K": {"a": 21, "b": 28, "c": 16}, "isotopically_pure_conductivity_W_per_m_K": 22, "conductivity_in_100_nm_grains_W_per_m_K": 12, "conductivity_by_axis_within_one_100_nm_grain_W_per_m_K": {"a": 11, "b": 16, "c": 8.7}, "frequency_below_which_heat_is_carried_in_100_nm_grains_cm-1": {"50%": 146, "90%": 355}, "percent_of_heat_by_the_lowest_three_branches_in_100_nm_grains": 59, "lattice_thermal_diffusivity_mm2_per_s": 8.1, "isochoric_heat_capacity_MJ_per_m3_K": 2.67, "heat_carriers": {"median_free_path_nm": 68, "median_speed_km_per_s": 4.0, "median_lifetime_ps": 15, "percent_of_heat_capacity_that_carries_half_the_heat": 1.1}, "frequency_below_which_heat_is_carried_cm-1": {"50%": 94, "90%": 273}, "percent_of_heat_by_frequency_cm-1": {"0 to 50": 22, "50 to 100": 30, "100 to 150": 20, "150 to 200": 10, "200 to 250": 6, "250 to 300": 4, "300 to 350": 3, "350 to 400": 3, "over 400": 3}, "percent_of_heat_by_branch": {"1": 32, "2": 27, "3": 17, "4": 4, "5": 3, "6": 2, "7 to 36": 16}, "modes_that_carry_the_most_heat": [{"branch": 1, "at": "q = (0, 1/13, 0)", "equivalent_wavevectors": 2, "frequency_cm-1": 25, "speed_km_per_s": 3.7, "lifetime_ps": 350, "percent_of_heat": 3.1}, {"branch": 2, "at": "q = (0, 1/13, 0)", "equivalent_wavevectors": 2, "frequency_cm-1": 29, "speed_km_per_s": 4.2, "lifetime_ps": 240, "percent_of_heat": 2.7}, {"branch": 1, "at": "q = (1/5, 0, 0)", "equivalent_wavevectors": 2, "frequency_cm-1": 24, "speed_km_per_s": 3.9, "lifetime_ps": 340, "percent_of_heat": 2.6}, {"branch": 2, "at": "q = (0, 0, 1/7)", "equivalent_wavevectors": 2, "frequency_cm-1": 31, "speed_km_per_s": 3.9, "lifetime_ps": 230, "percent_of_heat": 2.4}, {"branch": 1, "at": "q = (1/5, 0, −1/7)", "equivalent_wavevectors": 2, "frequency_cm-1": 34, "speed_km_per_s": 4.0, "lifetime_ps": 220, "percent_of_heat": 2.4}, {"branch": 3, "at": "q = (1/5, 0, 0)", "equivalent_wavevectors": 2, "frequency_cm-1": 53, "speed_km_per_s": 8.7, "lifetime_ps": 58, "percent_of_heat": 2.2}, {"branch": 3, "at": "q = (1/5, 1/13, −1/7)", "equivalent_wavevectors": 4, "frequency_cm-1": 87, "speed_km_per_s": 8.0, "lifetime_ps": 23, "percent_of_heat": 1.6}, {"branch": 3, "at": "q = (1/5, 1/13, 0)", "equivalent_wavevectors": 4, "frequency_cm-1": 76, "speed_km_per_s": 8.2, "lifetime_ps": 22, "percent_of_heat": 1.6}], "heat_capacity_weighted_anharmonic_linewidth_percent_of_frequency": 1.0, "cubic_forces_at_classical_thermal_displacements_percent_of_harmonic": 13, "four_phonon_percent_of_heat_carrying_phonons_scattering": 4, "tunnelling_percent_of_conductivity": 2}, "ground_state": {"method": "r²SCAN+U", "program": "dft", "energy_above_hull_meV_per_atom": 38, "magnetic_order": "none"}, "notes_on_the_results": {"notes": ["The conductivity would be 5% higher without four-phonon scattering, and 2% lower in the relaxation-time approximation.", "Our own correction for the longest sound waves, which phono3py's mesh samples poorly, gives 13% of the conductivity.", "The grains' walls are taken to scatter every phonon. The conductivity in grains includes 0.37 W/(m K) of tunnelling, which was calculated again with the walls' scattering added to the modes' widths. The values by axis within one grain include tunnelling.", "By the fitted force constants, the lowest optical mode at Γ is 144 cm⁻¹, moving the atoms mostly along b, with 87% of its kinetic energy on V and 11% on O; and the lowest mode of the waves that double the cell, at q = (0, 0, 1/2), is 83 cm⁻¹, moving the atoms mostly along a, with 38% of its kinetic energy on Co, 33% on O (12% on O1 and 11% on O4) and 28% on V. A mode can be low because its atoms are heavy, so these shares needn't show which atom is held most loosely.", "A separate calculation of its harmonic spectrum, by frozen waves, found no imaginary mode at its own wavevectors."]}, "run_times": {"this_property": ["Drawing of randomly displaced supercells: 2 s on 4 vCPUs (AMD EPYC).", "r²SCAN+U single point, 82 runs: from 7 s (36 atoms, 2×2×2 k-mesh) to 24 s (36 atoms, 18 k-points) on 4 vCPUs (AMD EPYC), summing to 16 min.", "r²SCAN+U single point, 40 runs (60 atoms): from 7 s (8 k-points) to 22 s (2×2×2 k-mesh) on 16 vCPUs (AMD EPYC), summing to 8.0 min.", "r²SCAN+U DFPT permittivity and Born charges with their ground state (12 atoms, 135 k-points, further k-points of its own for the field's response): 31 s on 16 vCPUs (AMD EPYC).", "phono3py and FourPhonon, phonon Boltzmann transport with three-phonon scattering and randomly sampled four-phonon processes, after a fit of force constants to given forces (12 atoms, 910 three-phonon q-points): 8.0 min on 16 vCPUs (AMD EPYC).", "Together these used 5.5 vCPU-hours."]}}